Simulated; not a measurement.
{"material": "Al0.75Sc0.25N with La on 16.7% of the cation sites, as a (0001) film at -1% biaxial strain", "series": ["Wurtzites with 8 La on cation sites, in a cell of 48 formula units, as a film at -1% strain: the host changes", "Al0.75Sc0.25N with 8 X on cation sites, in a cell of 48 formula units, as a film at -1% strain: the element X changes", "Al0.75Sc0.25N with n La on cation sites, in a cell of 48 formula units, as a film at -1% strain: the number n changes", "Al0.75Sc0.25N with 8 La on cation sites, in a cell of 48 formula units, as a film: the strain changes"], "method": "Plane-wave PAW DFT in our DFT code, with static nuclei, in a neutral periodic cell of 48 formula units, Al28Sc12La8N48. Structures were searched with the learned potential PET-MAD, which also proposed the steps, and relaxed on r²SCAN+rVV10's forces at the k-point (¼, ¼, ¼). Values in r²SCAN, PBEsol and LDA are each relaxed again in that functional, on its own lattice, and HSE06's are single points on the r²SCAN+rVV10 structures. Energies, gaps and charges are taken on four k-points that include Γ, after a search for lower electronic states, which also tries spin in the main method, and in the others if the gap is narrow. A gap is between the last filled and the first empty level there, a defect's included. The smooth cutoff is centred at 570 eV, or 510 eV in HSE06. The film is a bulk cell with no surfaces, whose plane is held at this strain from the same composition's stress-free wurtzite phase (positive is tensile). Its height is free. The cations are in one fixed quasi-random arrangement. Coordinations are Hoppe's effective ones, with their weighted bond lengths. The dopants' and vacancies' sites aren't searched again in the reversed state, so it can differ in energy. Uniform reversal is a climbing elastic band on which the columns of atoms along c are held in step. The atoms are otherwise free. A barrier is its top over the starting state. That top wasn't tested for a second unstable direction, so a lower way may lie beside it. The polarisation is half the charge that a reversal moves along c, by Berry phases. Those phases, and the images' and the reversed state's energies, are at (¼, ¼, ¼). The steepest slope is the field along c at which the band's own path would run downhill throughout. Nothing is relaxed in a field, so it only estimates the intrinsic coercive field. Real films switch by nuclei and moving walls, at lower fields. The free path holds no atoms, and its barrier depends on the cell's size. It was searched with PET-MAD, on which its way between the saddles rests. The other methods have only the saddle that is highest in the main one.", "known_errors": ["The checks against measurements give mean differences, for r²SCAN+rVV10 unless another method is named. Our marks were set beforehand. A value's is in brackets, and changes between compositions or stresses have to be within 50% of their size, with 80% going the right way.", "The polarisation, against the remanent one of AlScN, AlBN, AlYN, AlGdN, GaScN and ZnMgO films: 7% off on 15 values (mark 10%); the changes are 37% off; 6 of 6 go the right way. This met our marks.", "The steepest slope of a uniform reversal's energy against its polarisation, in stress-free cells, against alloy films' coercive fields: 4.0 times as large on 9 values (mark 50%). This missed our marks. In clamped AlScN it's 6 times. Films switch by nuclei and moving walls.", "That slope's relative changes, against those of coercive fields: the changes are 39% off; 12 of 14 go the right way. This met our marks.", "Barriers have no measured values. Other dopants weren't checked, nor the effects of vacancies.", "VASP's r²SCAN+rVV10 differs by 1% on 6 barriers (of 228 meV per formula unit on average).", "In undoped crystals, on 24 barriers (of 409 meV per formula unit on average), the differences from the RPA are 3% for r²SCAN+rVV10, 4% for r²SCAN, 8% for PBEsol, 4% for LDA and 2% for HSE06.", "The free path is searched twice, the second time harder, and the lower sound one is kept. ", "Our DFT code warns that the Berry phases' mesh is coarse, but 2×2×4 k-points changed 7 polarisations by 0.2% at most.", "Another quasi-random arrangement of the dopants changed 12 uniform barriers by 4% on average, and 19 meV per formula unit at most."], "doubts": ["Some of these results are doubtful; see the notes after them."], "starting_state": {"r²SCAN+rVV10": {"a_A": 3.33, "c_A": 5.262, "c_over_a": 1.58, "mean_u": 0.3882, "least_and_most_buckling_of_a_column_A": [0.25, 0.78], "volume_per_cation_site_A3": 25.27, "by_element": {"Al": {"coordination": 3.9, "bond_A": 1.916, "bader_charge_e": 2.48}, "La": {"coordination": 4.0, "bond_A": 2.337, "bader_charge_e": 1.79}, "Sc": {"coordination": 4.0, "bond_A": 2.1, "bader_charge_e": 1.88}, "N": {"coordination": 3.4, "bond_A": 1.964, "bader_charge_e": -2.21}}, "mean_stress_in_the_plane_GPa": -2.3}, "gap_eV": {"r²SCAN+rVV10": 2.51, "HSE06": 3.28}}, "uniform_reversal": {"by the layered hexagonal structure": {"motion": "Each buckled layer flattens, and buckles the other way.", "barrier_meV_per_formula_unit": {"r²SCAN+rVV10": 349.2, "r²SCAN": 345.4, "PBEsol": 316.4, "LDA": 322.6, "HSE06": 348.1}, "polarisation_uC_per_cm2": {"r²SCAN+rVV10": 109.4, "r²SCAN": 109.2, "PBEsol": 108.1, "LDA": 109.6}, "steepest_slope_as_a_field_there_and_back_MV_per_cm": {"r²SCAN+rVV10": [31.1, 34.1], "r²SCAN": [31.5, 32.8], "PBEsol": [26.7, 28.1], "LDA": [27.0, 29.5]}, "reversed_state's_energy_meV_per_formula_unit": {"r²SCAN+rVV10": -8.0, "r²SCAN": -8.2, "PBEsol": -6.9, "LDA": -7.1}, "r²SCAN+rVV10": {"anions'_mean_travel_against_the_cations_A": 1.174, "effective_charge_of_an_anion_over_that_travel_e": -2.94, "images": {"charge_switched_uC_per_cm2": [0.0, 0.9, 6.1, 25.6, 55.3, 85.2, 113.7, 149.3, 186.7, 211.9, 217.3, 218.5, 218.8], "energy_meV_per_formula_unit": [0.0, 4.7, 28.5, 111.9, 241.2, 323.3, 348.7, 301.7, 148.9, 25.3, 1.0, -6.2, -8.0], "largest_force_left_eV_per_A": 0.07}}, "top": {"r²SCAN+rVV10": {"a_A": 3.33, "c_A": 5.127, "c_over_a": 1.539, "mean_u": 0.5038, "least_and_most_buckling_of_a_column_A": [-0.05, 0.08], "volume_per_cation_site_A3": 24.62, "by_element": {"Al": {"coordination": 3.5, "bond_A": 1.858, "bader_charge_e": 2.48}, "La": {"coordination": 3.6, "bond_A": 2.301, "bader_charge_e": 1.78}, "Sc": {"coordination": 4.0, "bond_A": 2.063, "bader_charge_e": 1.85}, "N": {"coordination": 3.0, "bond_A": 1.908, "bader_charge_e": -2.21}}, "mean_stress_in_the_plane_GPa": -15.0}, "gap_eV": {"r²SCAN+rVV10": 1.98, "HSE06": 2.8}}}}, "lowest_free_path_found": {"search": "PET-MAD relaxed 10 paths, towards 1 reversed state. The one that was kept, by its r²SCAN+rVV10 top, began as the route by the layered hexagonal structure, taken by single columns. It has 12 high summits in PET-MAD, of which r²SCAN+rVV10 refined 1.", "barrier_meV_per_formula_unit": {"r²SCAN+rVV10": 23.5, "r²SCAN": 18.9, "PBEsol": 24.9, "LDA": 26.8, "HSE06": 18.0}, "PET-MAD": {"deepest_well_on_the_way_under_both_polar_states_meV_per_formula_unit": 27}, "r²SCAN+rVV10": {"barrier_eV_per_cell": 1.13, "barrier_over_the_lowest_uniform_one": 0.07, "columns_at_the_top": {"under a fifth of the way": 8, "on their way": 1, "over four fifths of the way": 15}}, "top": {"r²SCAN+rVV10": {"a_A": 3.33, "c_A": 5.369, "c_over_a": 1.612, "mean_u": 0.5361, "least_and_most_buckling_of_a_column_A": [-0.77, 0.89], "volume_per_cation_site_A3": 25.78, "by_element": {"Al": {"coordination": 3.8, "bond_A": 1.902, "bader_charge_e": 2.48}, "La": {"coordination": 4.2, "bond_A": 2.382, "bader_charge_e": 1.82}, "Sc": {"coordination": 3.9, "bond_A": 2.09, "bader_charge_e": 1.87}, "N": {"coordination": 3.3, "bond_A": 1.951, "bader_charge_e": -2.22}}, "mean_stress_in_the_plane_GPa": -2.3}, "gap_eV": {"r²SCAN+rVV10": 2.18, "HSE06": 2.94}}}, "changes": {"from": "Al0.75Sc0.25N with La on 16.7% of the cation sites, as a (0001) film at 0% biaxial strain", "the barrier to uniform reversal by the layered hexagonal structure, in meV per formula unit": {"r²SCAN+rVV10": 42.1, "r²SCAN": 38.4, "PBEsol": 46.4, "LDA": 48.5, "HSE06": 41.4, "methods_agree_on_the_sign": "yes"}, "the barrier on the lowest free path found, in meV per formula unit": {"r²SCAN+rVV10": -3.8, "r²SCAN": -4.3, "PBEsol": -5.4, "LDA": -4.7, "HSE06": -4.7, "methods_agree_on_the_sign": "yes"}, "the polarisation that reverses by the layered hexagonal structure, in μC/cm²": {"r²SCAN+rVV10": 5.3, "r²SCAN": 5.2, "PBEsol": 5.7, "LDA": 5.9, "methods_agree_on_the_sign": "yes"}}, "r²SCAN+rVV10_structure_at_the_top_by_the_layered_hexagonal_structure": {"cell_A": [[9.99, 0.0, 0.0], [0.0, 11.536, 0.0], [0.0, 0.0, 10.253]], "fractional_positions": {"Al": "0.9908 0.0038 0.0101; 0.1489 0.2505 0.9786; 0.9993 0.1578 0.2168; 0.1865 0.4017 0.2078; 0.9968 0.9895 0.4284; 0.9842 0.1450 0.7217; 0.0198 0.5002 0.0250; 0.1671 0.9323 0.1824; 0.0290 0.5037 0.4286; 0.1528 0.7638 0.4700; 0.0032 0.6825 0.7382; 0.1520 0.9293 0.7623; 0.3332 0.1675 0.2113; 0.5083 0.3988 0.2451; 0.5077 0.2421 0.4623; 0.3409 0.5013 0.0202; 0.4799 0.7510 0.0087; 0.4925 0.9292 0.1867; 0.4800 0.7505 0.4183; 0.4874 0.9228 0.7679; 0.8498 0.2457 0.0147; 0.6611 0.1679 0.1799; 0.8334 0.2528 0.4173; 0.6740 0.1620 0.7734; 0.8204 0.7484 0.9634; 0.8140 0.9246 0.1903; 0.6769 0.4823 0.4395; 0.8376 0.9164 0.7618", "La": "0.1600 0.2401 0.4756; 0.2383 0.4181 0.7658; 0.9752 0.6939 0.2342; 0.6793 0.0187 0.4897; 0.9035 0.4046 0.7039; 0.6817 0.4924 0.9358; 0.8036 0.7312 0.5059; 0.6150 0.6685 0.7156", "Sc": "0.1520 0.7499 0.9712; 0.3200 0.0121 0.9701; 0.4916 0.2565 0.9759; 0.3395 0.9793 0.4855; 0.3318 0.1660 0.7318; 0.5392 0.3990 0.6605; 0.3097 0.6735 0.2186; 0.3527 0.5139 0.4320; 0.2993 0.6726 0.7060; 0.6658 0.9960 0.9746; 0.8501 0.4121 0.2187; 0.6382 0.6599 0.2107", "N": "0.9917 0.9921 0.2086; 0.1710 0.2412 0.2279; 0.9645 0.1448 0.4273; 0.1826 0.4335 0.4720; 0.9905 0.9940 0.7346; 0.1310 0.2363 0.7292; 0.0033 0.1618 0.0190; 0.1791 0.4133 0.0077; 0.0387 0.4951 0.2208; 0.1647 0.7794 0.1851; 0.0171 0.6579 0.4834; 0.1522 0.9194 0.4669; 0.0787 0.5415 0.7380; 0.1433 0.7758 0.7624; 0.9705 0.6545 0.9953; 0.1478 0.9319 0.9830; 0.3299 0.0103 0.2059; 0.4948 0.2427 0.1934; 0.3695 0.1526 0.4990; 0.5104 0.3976 0.4398; 0.3227 0.9957 0.7524; 0.5173 0.2385 0.7477; 0.3097 0.1845 0.9504; 0.4827 0.4226 0.9715; 0.3475 0.4847 0.2294; 0.4760 0.7714 0.2078; 0.3100 0.6904 0.4390; 0.5082 0.8920 0.4768; 0.4260 0.5313 0.7273; 0.4437 0.7798 0.7255; 0.3282 0.6567 0.9943; 0.4873 0.9107 0.9837; 0.6554 0.0100 0.2038; 0.8290 0.2352 0.2108; 0.6759 0.2118 0.4725; 0.8662 0.4159 0.4289; 0.6635 0.9923 0.7629; 0.8310 0.2191 0.7270; 0.6848 0.1763 0.9837; 0.8817 0.3994 0.9904; 0.6667 0.4779 0.2249; 0.7786 0.7753 0.2157; 0.6037 0.6342 0.4279; 0.8566 0.9042 0.4662; 0.7057 0.4891 0.6476; 0.8405 0.7569 0.7608; 0.6471 0.6863 0.9837; 0.8417 0.9108 0.9920"}}, "notes_on_the_results": {"doubts": ["In PET-MAD the free path passes through a structure 27 meV per formula unit below both polar states. The barrier that is given counts from the start, and the climb out of that structure is larger.", "The free path's top lies at 0.62 eV a cell in PET-MAD and 1.12 in r²SCAN+rVV10, where an atom has moved 0.18 Å from the path. So the search is a poor guide here, and it wasn't tested that this saddle still joins the two states."]}, "run_times": ["one route's r²SCAN+rVV10 relaxations and elastic bands in our DFT code, with starts and steps from PET-MAD (96 atoms): 2,179 s on 8 vCPUs (Intel Xeon).", "a search for paths with PET-MAD, and its r²SCAN+rVV10 saddles in our DFT code, 2 runs (96 atoms): 2,149 to 5,848 s each on 16 vCPUs (AMD EPYC, Intel Xeon).", "r²SCAN+rVV10 single points in our DFT code, with a search for lower electronic states and Bader charges (96 atoms): 999 s on 8 vCPUs (Intel Xeon).", "the phases, bands and saddle relaxed again in r²SCAN, in our DFT code, with steps from PET-MAD (96 atoms): 1,874 s on 8 vCPUs (Intel Xeon).", "r²SCAN single points in our DFT code, with a search for lower electronic states (96 atoms): 749 s on 8 vCPUs (Intel Xeon).", "the phases, bands and saddle relaxed again in PBEsol, in our DFT code, with steps from PET-MAD (96 atoms): 752 s on 8 vCPUs (AMD EPYC).", "PBEsol single points in our DFT code, with a search for lower electronic states (96 atoms): 97 s on 8 vCPUs (Intel Xeon).", "the phases, bands and saddle relaxed again in LDA, in our DFT code, with steps from PET-MAD (96 atoms): 1,293 s on 8 vCPUs (Intel Xeon).", "LDA single points in our DFT code, with a search for lower electronic states (96 atoms): 86 s on 8 vCPUs (AMD EPYC).", "HSE06 single points in our DFT code, with a search for lower electronic states (96 atoms): 1,254 s on 16 vCPUs (Intel Xeon).", "r²SCAN+rVV10 single points in our DFT code, with a search for lower electronic states and Berry phases (96 atoms): 722 s on 8 vCPUs (Intel Xeon).", "r²SCAN single points in our DFT code, with a search for lower electronic states and Berry phases (96 atoms): 1,315 s on 8 vCPUs (Intel Xeon).", "PBEsol single points in our DFT code, with a search for lower electronic states and Berry phases (96 atoms): 256 s on 8 vCPUs (Intel Xeon).", "LDA single points in our DFT code, with a search for lower electronic states and Berry phases (96 atoms): 245 s on 8 vCPUs (Intel Xeon)."]}